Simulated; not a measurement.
{"formula": "NaMo2(PO4)3", "space_group": "C2", "property": "magnetic ground state among collinear orders", "method": {"name": "r²SCAN+U (U = 2.7 eV on Mo)", "program": "dft", "known_error": "On oxides and halides with a U in our tests, it told rightly whether a magnet has a net moment or is an antiferromagnet in 158 of 184, missed measured ordered moments by 0.3 μB on average, and gave an order to 10 of 11 that really have none. Its competing phases and elements may have used one too. Put on one zero, their energies agreed within 0.13 meV per atom in nine of ten, but about one magnetic run in fifty ended in another state."}, "notes": ["The moments are spins alone, and a site's is that within a sphere whose radius is about 0.4 of its atom's shortest bond. That holds only a third to three quarters of a 4d or 5d ion's spin.", "A label such as Mo1 counts that element's sites, in the structure's order.", "The gap in r²SCAN+U may be too narrow, but a U on Mo or W can also open a gap in a crystal that is really a metal.", "With a U, an order of the d orbitals can distort a crystal far more than it really does."], "caution": "Some of these results are doubtful; see the notes after them.", "structure": {"cell": {"a": 15.146, "b": 8.654, "c": 8.919, "beta": 124.48}, "sites": [["Na", "4c", 0.2475, 0, 0.2507], ["Mo", "4c", 0.1058, 0.4968, 0.318], ["Mo", "4c", 0.1056, 0.9974, 0.8186], ["P", "2a", 0, 0.2067, 0], ["P", "2b", 0, 0.2889, 0.5], ["P", "4c", 0.1437, 0.8529, 0.4968], ["P", "4c", 0.1454, 0.64, 0.9983], ["O", "4c", 0.0416, 0.9127, 0.3217], ["O", "4c", 0.0475, 0.5766, 0.8246], ["O", "4c", 0.0614, 0.1894, 0.6719], ["O", "4c", 0.0631, 0.305, 0.174], ["O", "4c", 0.0834, 0.1078, 0.0003], ["O", "4c", 0.0828, 0.3891, 0.4982], ["O", "4c", 0.1459, 0.8828, 0.6662], ["O", "4c", 0.1481, 0.5986, 0.1674], ["O", "4c", 0.1523, 0.6756, 0.4867], ["O", "4c", 0.1523, 0.8171, 0.9948], ["O", "4c", 0.2372, 0.9266, 0.5029], ["O", "4c", 0.2436, 0.5718, 0.011]], "relaxed_in": "r²SCAN+U (U = 2.7 eV on Mo)", "starting_structure": "a measured one from the Crystallography Open Database"}, "values": {"magnetic_order": "antiferromagnetic", "kind_of_order_is_decided_in_this_method": true, "net_moment_μB_per_formula_unit": 0.0, "site_moments_μB": {"Mo1": [1.11, -1.11], "Mo2": [1.12, -1.12]}, "list_of_orders": [{"order": "the ground state's order (spins opposed in all of the Mo1–Mo1 pairs at 4.68 Å, all of the Mo2–Mo2 pairs at 4.69 Å, none of the Mo1–Mo2 pairs at 5.11 Å and all at 5.15 Å)", "energy_meV_per_magnetic_atom": -3.6}, {"order": "spins opposed in all of the Mo1–Mo1 pairs at 4.68 Å, none of the Mo2–Mo2 pairs at 4.69 Å, none of the Mo1–Mo2 pairs at 5.11 Å and none at 5.15 Å", "energy_meV_per_magnetic_atom": -1.5}, {"order": "spins opposed in all of the Mo1–Mo1 pairs at 4.68 Å, none of the Mo2–Mo2 pairs at 4.69 Å, none of the Mo1–Mo2 pairs at 5.11 Å and all at 5.15 Å", "energy_meV_per_magnetic_atom": -1.4}, {"order": "parallel spins", "energy_meV_per_magnetic_atom": 0}]}, "ground_state": {"method": "r²SCAN+U", "program": "dft", "energy_above_hull_meV_per_atom": 0}, "notes_on_the_results": {"notes": ["By their coarse meshes of k-points, the list's energies can be several meV off.", "The crystal's relaxation began in space group R-3c with 36 atoms in the primitive cell, and didn't keep that symmetry.", "Spins are opposed in all of the Mo1–Mo1 pairs at 4.68 Å and in all of the Mo2–Mo2 pairs at 4.69 Å. The spins form alternating (210) layers, 2.5 Å apart.", "This is the lowest state found from 19 collinear starts. The list's distances and energies, per Mo, are from rougher runs with fewer k-points, on the structure relaxed from parallel spins. With the two compared states relaxed and with the full k-points, this state lies 3.8 meV per Mo below parallel spins. The list leaves out further states, from −1.1 up.", "The electrons with a U may settle in several states, and this is the lowest that a search found in this cell. The orbitals with a U have less symmetry than the starting structure, and the atoms were free to follow. A run that starts from free atoms' orbitals, with high parallel spins, ends instead in a metal. That lies 22 meV per atom above the lowest state that a search of the orbitals finds, with both on a starting guess that a learned potential had relaxed and DFT hadn't."]}}